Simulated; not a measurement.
{"title": "H* → H(g), at a surface In atom at the trench's edge on InAs(001)-β2(2×4)", "sort": "desorption of a radical", "process": "epitaxy on InAs from the vapour, or its doping, pretreatment or contamination", "equation": "H* → H(g)", "surface": "InAs(001)-β2(2×4): two As dimers on top and one in a trench. It is clean but for the reacting site. The site is a threefold atom at the trench's edge and the dimer atom that it bears (In and As), of which the first bears H and the second nothing. The step takes place at the first of those two atoms. In the equation, * marks a group on the surface.", "series": [{"series": "desorption of a radical, as the crystal changes (reaction: H* → H(g); face: (001)-β2(2×4); cover of the other sites: none; site: a threefold atom at the trench's edge and the dimer atom that it bears; other atom's group: nothing)", "what_changes": "the crystal", "here": "InAs, at a surface In atom at the trench's edge"}, {"series": "desorption of a radical, as the reaction changes (crystal: InAs; face: (001)-β2(2×4); cover of the other sites: none; other atom's group: nothing; at a surface In atom at the trench's edge)", "what_changes": "the reaction", "here": "H* → H(g)"}, {"series": "desorption of a radical, as the site changes (reaction: H* → H(g); crystal: InAs; face: (001)-β2(2×4); cover of the other sites: none; other atom's group: nothing)", "what_changes": "the site", "here": "at a surface In atom at the trench's edge"}], "method": {"slab": "The slab has 7 atomic layers, and was built at the bulk's r²SCAN+rVV10 lattice constants. Its lowest two layers are held, as is the underside's ending of H on three dangling bonds in four. The top's reconstruction and cover were chosen, and weren't tested against others. For this record DFT relaxed all but the 56 held atoms of the slab's 125 (In₄₄As₅₆H₂₅), in a periodic cell of 17.20 by 17.20 Å at 90° (2.96 nm²) that is 22.5 Å high.", "dft": "Plane-wave PAW DFT in our DFT code, with a cutoff of 510 eV (around which the plane waves fade out), the single k-point (0.25, 0.25), Gaussian smearing of 0.02 eV and a dipole correction. Each gas is one molecule in a box, at the same cutoff. Structures were converged on r²SCAN+rVV10's own forces, to 0.03 eV/Å unless a doubt says otherwise, by our optimiser, in which a learned potential only chooses the next point. Each energy is then a single point with a search for lower electronic states, magnetic ones included. The values in HSE06-D3(BJ), rev-vdW-DF2 and RPBE are such single points on r²SCAN+rVV10's structures, and not those methods' own minima or saddles. RPBE has no dispersion term, so can put a state that dispersion binds, as it does a large adsorbed molecule, far too high.", "search": "Where a state's sites or forms were searched, that was done with the potential PET-MAD (PET-MAD-S 1.6, learned from r²SCAN without spin), with D3(BJ) added. DFT relaxed the lowest few, and its lowest is given, passing over any that were seen to have split or swapped atoms. A lower form may exist.", "warnings": "The optimiser's points go through the program's interface for dynamics, which can warn of a trajectory's energy whenever the search jumps to an unrelated structure. A real change of electronic state at a given structure shows against its single point, and is then listed as a doubt."}, "known_errors": ["Too few measurements were found to check this sort of step. Against the measured barrier to methyl's desorption from GaAs(001), whose face and coverage needn't be ours, r²SCAN+rVV10 was 0.37 eV too low (19% of its size). On the same structures the error was 0.26 eV (13%) in HSE06-D3(BJ), 0.36 eV (18%) in rev-vdW-DF2, 0.74 eV (38%) in RPBE.", "On our structures, mostly of non-metals, VASP's single points repeated 133 of r²SCAN+rVV10's barriers to 0.008 eV on average (1% of their mean size), and 159 reaction energies to 0.012 eV (1%). A finer k-mesh moved such values by under 0.01 eV on average (under 1%), and by 0.17 eV at most.", "Energies are electronic ones, extrapolated to no smearing, with no zero-point, thermal or entropy terms and no spin–orbit coupling. They hold for this slab and coverage, and the slab's size wasn't varied for this case."], "values": [{"quantity": "desorption energy", "definition": "The energy that it takes to break the In–H bond and carry the radical to the gas, with the surface relaxed before and after. No path between the two was calculated.", "eV": {"r²SCAN+rVV10": 1.61, "HSE06-D3(BJ)": 1.53, "rev-vdW-DF2": 1.58, "RPBE": 1.37}, "agreement": "The slab's 3 methods with dispersion agree on the sign, and span 0.08 eV, or 5% of r²SCAN+rVV10's value. RPBE, without dispersion, has the same sign as r²SCAN+rVV10."}], "states": {"about": "All of these are r²SCAN+rVV10's, unless a key names another method. An atom's number is its place in the cell, and a bonded neighbour is any atom within about 1.3 times the sum of the covalent radii, which at a saddle can be a mere contact. Bader's charges are left out where their basins were doubtful, and on a slab with covalent bonds between like atoms, where their signs can mislead. Löwdin's are on another scale, and are too positive by the electrons that their orbitals miss, as their mean shows. Atoms' moments are Hirshfeld's. A slab's gap and edges are those of the whole thin slab at its k-points, surface states and underside included, so they aren't the material's own. Those points omit Γ, so they can overstate even the slab's gap, and serve only to compare states. The dipole is the whole cell's, and is positive where its positive end is on top.", "each": [{"state": "the surface before", "formula": "In₄₄As₅₆H₂₅", "forms_relaxed_by_dft": 2, "bonded_neighbours_Å": {"In14": "H125 1.73, As31 2.65, As4 2.68, As27 2.70", "H125": "In14 1.73"}, "loewdin_charges_e": {"In14": 0.31, "H125": -0.11, "mean of all atoms": 0.03}, "moments_muB": {"cell": 1.0, "As4": 0.59}, "gap_eV": {"r²SCAN+rVV10": 0.51, "HSE06-D3(BJ)": 0.9}, "band_edges_from_the_vacuum_eV": {"r²SCAN+rVV10": {"highest_filled": -5.22, "lowest_empty": -4.71}, "HSE06-D3(BJ)": {"highest_filled": -5.4, "lowest_empty": -4.51}}, "dipole_e_Å": -0.58, "positions_Å": "As4 8.66 7.45 15.76; In14 10.95 6.62 14.64; As27 10.87 4.32 13.23; As31 10.96 8.55 12.82; H125 12.32 6.61 15.69"}, {"state": "the surface after", "formula": "In₄₄As₅₆H₂₄", "forms_relaxed_by_dft": 2, "bonded_neighbours_Å": {"In14": "As4 2.59, As31 2.61, As27 2.65"}, "loewdin_charges_e": {"In14": 0.36, "mean of all atoms": 0.03}, "gap_eV": {"r²SCAN+rVV10": 1.1, "HSE06-D3(BJ)": 1.47}, "band_edges_from_the_vacuum_eV": {"r²SCAN+rVV10": {"highest_filled": -5.26, "lowest_empty": -4.15}, "HSE06-D3(BJ)": {"highest_filled": -5.45, "lowest_empty": -3.98}}, "dipole_e_Å": -0.65, "positions_Å": "As4 8.64 7.35 16.25; In14 10.19 6.61 14.31; As27 10.88 4.29 13.22; As31 10.94 8.60 12.80"}, {"state": "H in the gas", "formula": "H", "bonded_neighbours_Å": {"H1": "none"}, "loewdin_charges_e": {"H1": 0.0, "mean of all atoms": 0.0}, "moments_muB": {"molecule": 1.0, "H1": 1.0}}]}, "run_times": ["relaxations with the learned potential PET-MAD and D3(BJ), 2 runs (124 to 125 atoms): 26 to 46 s each on 8 vCPUs (AMD EPYC, Intel Xeon).", "a run of our DFT code that needed more memory, 2 runs (125 atoms): 1,862 to 1,971 s each on 16 vCPUs (Intel Xeon).", "r²SCAN+rVV10 relaxation in our DFT code, with the learned potential PET-MAD choosing the steps, 2 runs (125 atoms): 585 to 1,202 s each on 32 vCPUs (AMD EPYC, Intel Xeon).", "r²SCAN+rVV10 single point in our DFT code, with a search for lower electronic states, 4 runs (124 to 125 atoms): 372 to 894 s each on 16 vCPUs (Intel Xeon, Intel Xeon 6975P-C).", "rev-vdW-DF2 single point in our DFT code, with a search for lower electronic states, 2 runs (124 to 125 atoms): 435 to 475 s each on 16 vCPUs (AMD EPYC 9755, Intel Xeon).", "RPBE single point in our DFT code, with a search for lower electronic states, 2 runs (124 to 125 atoms): 147 to 408 s each on 16 vCPUs (AMD EPYC, AMD EPYC 9755).", "HSE06-D3(BJ) single point in our DFT code, with a search for lower electronic states (125 atoms): 784 s on 32 vCPUs (AMD EPYC).", "r²SCAN+rVV10 relaxation in our DFT code, with the learned potential PET-MAD choosing the steps, 2 runs (124 atoms): 207 to 319 s each on 16 vCPUs (Intel Xeon).", "HSE06-D3(BJ) single point in our DFT code, with a search for lower electronic states (124 atoms): 44 s on one H100.", "r²SCAN+rVV10 relaxation of a molecule in our DFT code, with the learned potential PET-MAD choosing the steps (1 atoms): 35 s on 8 vCPUs (AMD EPYC).", "r²SCAN+rVV10 single point of a molecule in our DFT code, with a search for lower electronic states (1 atoms): 34 s on 8 vCPUs (AMD EPYC).", "rev-vdW-DF2 single point of a molecule in our DFT code, with a search for lower electronic states (1 atoms): 10 s on 8 vCPUs (AMD EPYC).", "RPBE single point of a molecule in our DFT code, with a search for lower electronic states (1 atoms): 7 s on 8 vCPUs (AMD EPYC).", "HSE06-D3(BJ) single point of a molecule in our DFT code, with a search for lower electronic states (1 atoms): 8 s on 8 vCPUs (AMD EPYC).", "ωB97M-V single point of a molecule in our DFT code, with a search for lower electronic states (1 atoms): 18 s on 8 vCPUs (AMD EPYC)."]}